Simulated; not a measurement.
{"formula": "NiPt6Zn", "space_group": "P4/mmm", "property": "magnetic moments under pressure", "method": {"name": "r²SCAN, from cells of slightly less and more volume with the shape and atoms relaxed, at 0 K", "program": "dft", "known_error": "In our tests of r²SCAN on three strongly magnetic metals, the net moment's fall with pressure was within 12% of the measured one in two of them, but three times too small in YFe₂, and in 29 crystals whose d ln m/d ln V was 1 or more, another meta-GGA found no magnetic order in half, and typically differed by a factor of two in the rest."}, "notes": ["The values leave out spin–orbit coupling.", "The remaining notes are on the crystal's structure and ground state.", "r²SCAN can give a metal moments that are too large, or that the real one lacks, and can choose the wrong order."], "caution": "Some of these results are doubtful; see the notes after them.", "values": {"log_moment_slope_with_log_volume": 1.49, "hydrostatic_bulk_modulus_GPa": 241}, "structure": {"cell": {"a": 3.88, "c": 7.726}, "sites": [["Ni", "1a", 0, 0, 0], ["Pt", "1c", 0.5, 0.5, 0], ["Pt", "1d", 0.5, 0.5, 0.5], ["Pt", "4i", 0, 0.5, 0.2465], ["Zn", "1b", 0, 0, 0.5]], "relaxed_in": "r²SCAN", "starting_structure": "a calculated one from the Alexandria database"}, "ground_state": {"method": "r²SCAN", "program": "dft", "energy_above_hull_meV_per_atom": 12, "magnetic_order": "antiferromagnetic"}, "notes_on_the_results": {"notes": ["With 2% less and more volume (steps of 0.02 in ln V), and the shape and atoms relaxed, in the same magnetic order, the pressure changes by +5.08 and −4.58 GPa, which is a bulk modulus of 241 GPa. Each 1% of volume changes a by 0.33% and c by 0.33%.", "The integral of the spin density's size, which is 0.17 μB per atom, changes by −3.14% when squeezed and by +2.83% when stretched, so d ln m/d ln V is 1.49.", "Its elastic constants didn't settle whether the structure is mechanically stable, and these results are for it with its symmetry kept."]}, "run_times": {"this_property": ["r²SCAN relaxation in a fixed cell, 7 runs (16 atoms, 392 k-points, spin-polarised): from 28 s (1 step) to 46 s (3 steps) on 16 vCPUs, summing to 4.2 min."]}}